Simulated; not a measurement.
{"material": "amorphous Sc₂Si₂O₇ on GaN", "family": "amorphous insulators on GaN and silicon carbide", "design": {"channel": "GaN", "host": "Si", "guest": "Sc", "share": 0.5, "nitrogen": 0}, "what": "one cell of amorphous Sc₂Si₂O₇", "formula": "Sc20O70Si20", "method": "Quenched from the melt with the learned potential PET-MAD, which also gave the vibrations, and relaxed with its cell in r²SCAN (our DFT code). The gap with vibrations is from one snapshot, so its difference from the gap at rest is noisy. A gap is at Γ. It passes over one filled level for every 20 anions, and up to as many empty ones that are spread over fewer than ten atoms. The optical permittivity is from r²SCAN in VASP.", "check_against_measurements": {"summary": "Barriers for holes were compared with 18 photoemission values from three groups, mostly of simple oxides on GaN. A change of insulator within one group's values was 0.63 eV off, against 1.03 eV for predicting no change, but among the metal oxides alone it was hardly better than predicting no change. Barriers for electrons failed the same check (1.6 eV off, no better than no change), and oxynitrides, the interface's own dipole and the other properties are unchecked.", "properties": {"barrier for holes": {"bar": "missed, with an error in a change of 0.63 eV, where 0.5 was allowed and predicting no change gives 1.03", "least_change_taken_as_resolved": "0.65 eV"}}, "failed": {"barrier for electrons": "an error in a change of 1.63 eV, against a bar of 0.50 and 1.60 for predicting no change"}}, "known_limit": "Against 12 measured cases on GaN and SiC, ten of this method's conduction edges were within about 0.8 eV, as often high as low. MgO's was about 3 eV too low, and that of an oxide of Al and Ti 1.5 eV too high. So a change in the barrier for electrons between insulators was no better than predicting none.", "caveats": ["By our own rule, a cell is partly crystallised if its cations' strongest Bragg peak is over half a perfect crystal's. Glassy ones have 0.15 to 0.4 of it, and some lie between.", "The hybrid's gaps of these glasses can miss those of real films by about 2 eV either way. Silica's is 9.9 eV against a measured 8.9 (Afanas'ev and Stesmans, 2000), and MgO's barriers on GaN are 2.3 eV for holes and 0.1 for electrons, against a measured 1.2 and 2.8 (Supardan and colleagues, 2019)."], "quench_ps": 14.1, "partly_crystallised": false, "density_g_cm3": 2.727, "optical_permittivity_zz": 2.796, "gap_ev": {"r2scan": 4.991, "hse06": 6.347, "dielectric_dependent_pbe0": 8.149, "dielectric_dependent_pbe0_with_vibrations": 7.742}, "cations": {"Sc": {"anions_around": 5.75, "median_bond_angstrom": 2.107}, "Si": {"anions_around": 4.1, "median_bond_angstrom": 1.629}}, "largest_force_left_ev_angstrom": 0.034, "structure_from_learned_potential": {"lattice_angstrom": [[11.689, 0.0, 0.0], [0.0, 11.689, 0.0], [0.0, 0.0, 11.689]], "sites_fractional": [["Sc", 0.4475, 0.9704, 0.7127], ["O", 0.7455, 0.8578, 0.4746], ["O", 0.5756, 0.6646, 0.478], ["Si", 0.9805, 0.3306, 0.2807], ["O", 0.9354, 0.363, 0.4086], ["Si", 0.6689, 0.9476, 0.5432], ["O", 0.6507, 0.2563, 0.4994], ["O", 0.9223, 0.0563, 0.7654], ["Si", 0.9149, 0.9053, 0.0271], ["O", 0.2182, 0.4919, 0.85], ["O", 0.1968, 0.5996, 0.1199], ["O", 0.6198, 0.5856, 0.1228], ["O", 0.4663, 0.1407, 0.7631], ["Si", 0.0214, 0.7742, 0.8222], ["O", 0.9198, 0.2646, 0.9875], ["Sc", 0.4853, 0.4675, 0.1708], ["O", 0.1067, 0.1834, 0.9149], ["Si", 0.4081, 0.1117, 0.8899], ["O", 0.9684, 0.7468, 0.6956], ["O", 0.4223, 0.669, 0.1474], ["Si", 0.0376, 0.3187, 0.9421], ["O", 0.429, 0.4485, 0.8148], ["O", 0.5551, 0.8911, 0.5996], ["Si", 0.9189, 0.6216, 0.6528], ["O", 0.5514, 0.6502, 0.7088], ["Sc", 0.5183, 0.7391, 0.8455], ["O", 0.5757, 0.7904, 0.0188], ["Sc", 0.0785, 0.0494, 0.8077], ["O", 0.7914, 0.4183, 0.5593], ["Si", 0.3849, 0.5132, 0.4601], ["O", 0.4672, 0.4574, 0.5541], ["O", 0.2707, 0.7381, 0.2757], ["Si", 0.3478, 0.5194, 0.9006], ["Sc", 0.637, 0.5491, 0.6094], ["Si", 0.608, 0.2598, 0.1797], ["O", 0.7925, 0.219, 0.6798], ["Sc", 0.3152, 0.2965, 0.0699], ["Sc", 0.0626, 0.501, 0.1206], ["O", 0.4077, 0.8456, 0.4407], ["O", 0.0016, 0.2031, 0.2378], ["O", 0.2807, 0.0247, 0.3754], ["O", 0.9094, 0.4088, 0.1924], ["Sc", 0.2723, 0.1605, 0.5536], ["O", 0.9568, 0.5724, 0.5223], ["O", 0.6492, 0.3895, 0.2146], ["Si", 0.076, 0.518, 0.8406], ["Sc", 0.4361, 0.7115, 0.3401], ["O", 0.3733, 0.6565, 0.9051], ["O", 0.7275, 0.0947, 0.8653], ["O", 0.3837, 0.8052, 0.74], ["Sc", 0.0917, 0.1505, 0.1002], ["Sc", 0.4617, 0.3423, 0.6953], ["O", 0.3222, 0.9927, 0.5882], ["Sc", 0.2116, 0.271, 0.7829], ["O", 0.1065, 0.4032, 0.2802], ["O", 0.4455, 0.5294, 0.3335], ["Sc", 0.2738, 0.8251, 0.8809], ["O", 0.2659, 0.8095, 0.0491], ["O", 0.2554, 0.1489, 0.1487], ["O", 0.4351, 0.1793, 0.4697], ["O", 0.1194, 0.8745, 0.8154], ["Si", 0.5678, 0.167, 0.4335], ["Si", 0.2798, 0.7068, 0.1377], ["O", 0.9854, 0.5328, 0.7348], ["O", 0.7009, 0.1839, 0.1155], ["O", 0.7334, 0.0093, 0.6484], ["O", 0.3266, 0.3477, 0.2476], ["O", 0.7827, 0.6253, 0.6505], ["Si", 0.9342, 0.7224, 0.207], ["Sc", 0.709, 0.7261, 0.3848], ["O", 0.2166, 0.2388, 0.4009], ["O", 0.1614, 0.1375, 0.6896], ["O", 0.4898, 0.2942, 0.1128], ["O", 0.2571, 0.4591, 0.4358], ["O", 0.9864, 0.0263, 0.02], ["Si", 0.8725, 0.4755, 0.4618], ["O", 0.9309, 0.6111, 0.123], ["Sc", 0.7791, 0.5257, 0.1989], ["Sc", 0.6228, 0.9683, 0.964], ["O", 0.1307, 0.3307, 0.0559], ["Sc", 0.343, 0.1574, 0.2984], ["O", 0.5663, 0.9015, 0.8266], ["Sc", 0.8198, 0.1336, 0.0093], ["O", 0.6233, 0.0431, 0.4517], ["O", 0.0111, 0.4711, 0.9585], ["O", 0.4956, 0.077, 0.9896], ["O", 0.0912, 0.6626, 0.8685], ["Si", 0.7929, 0.0924, 0.7407], ["O", 0.1836, 0.8436, 0.4801], ["O", 0.7868, 0.5424, 0.3748], ["Si", 0.2259, 0.3631, 0.342], ["O", 0.0676, 0.3596, 0.8089], ["O", 0.9284, 0.8236, 0.9138], ["O", 0.6314, 0.3796, 0.6878], ["O", 0.3411, 0.6433, 0.4921], ["Si", 0.7197, 0.3091, 0.6085], ["O", 0.7999, 0.7165, 0.2417], ["O", 0.3675, 0.4632, 0.0288], ["Sc", 0.1613, 0.702, 0.4041], ["O", 0.5807, 0.766, 0.2571], ["O", 0.7846, 0.9523, 0.0383], ["Sc", 0.4614, 0.7436, 0.5902], ["O", 0.0246, 0.7032, 0.3095], ["O", 0.5548, 0.19, 0.2941], ["O", 0.3321, 0.2272, 0.9119], ["Si", 0.5601, 0.7119, 0.1295], ["O", 0.3058, 0.299, 0.6453], ["O", 0.9626, 0.8391, 0.1386], ["Si", 0.2963, 0.924, 0.4683], ["O", 0.3273, 0.9973, 0.8609]]}, "structure_after_r2scan": {"lattice_angstrom": [[11.54, 0.021, -0.326], [0.021, 11.747, 0.077], [-0.326, 0.077, 11.601]], "sites_fractional": [["Sc", 0.4483, 0.9705, 0.7086], ["O", 0.7472, 0.8615, 0.4823], ["O", 0.5711, 0.6646, 0.481], ["Si", 0.9798, 0.3284, 0.2815], ["O", 0.9431, 0.3569, 0.4125], ["Si", 0.6707, 0.9478, 0.5501], ["O", 0.6581, 0.2612, 0.504], ["O", 0.9324, 0.0499, 0.7751], ["Si", 0.9194, 0.9028, 0.0325], ["O", 0.2089, 0.4931, 0.8421], ["O", 0.1919, 0.6011, 0.1081], ["O", 0.6148, 0.5836, 0.124], ["O", 0.4618, 0.1411, 0.7557], ["Si", 0.0157, 0.778, 0.8209], ["O", 0.9218, 0.2589, 0.9895], ["Sc", 0.4805, 0.4655, 0.1735], ["O", 0.1081, 0.1903, 0.9104], ["Si", 0.4027, 0.1149, 0.8812], ["O", 0.9606, 0.7523, 0.69], ["O", 0.4193, 0.6701, 0.1461], ["Si", 0.0337, 0.321, 0.9408], ["O", 0.4264, 0.4568, 0.8137], ["O", 0.5564, 0.8905, 0.6023], ["Si", 0.9156, 0.6291, 0.6396], ["O", 0.5636, 0.6516, 0.7152], ["Sc", 0.5207, 0.7378, 0.8493], ["O", 0.5736, 0.7909, 0.0236], ["Sc", 0.0965, 0.0533, 0.8046], ["O", 0.8094, 0.4129, 0.5735], ["Si", 0.3866, 0.5132, 0.4599], ["O", 0.4733, 0.4603, 0.5591], ["O", 0.2703, 0.7375, 0.2705], ["Si", 0.3419, 0.5228, 0.8969], ["Sc", 0.6342, 0.5476, 0.6111], ["Si", 0.6069, 0.258, 0.1825], ["O", 0.7994, 0.216, 0.6928], ["Sc", 0.3116, 0.2974, 0.0624], ["Sc", 0.0518, 0.5091, 0.1254], ["O", 0.405, 0.8419, 0.4421], ["O", 0.999, 0.2025, 0.2369], ["O", 0.2874, 0.0174, 0.3535], ["O", 0.9035, 0.4085, 0.193], ["Sc", 0.2762, 0.1683, 0.5548], ["O", 0.9697, 0.566, 0.5241], ["O", 0.6474, 0.3865, 0.2196], ["Si", 0.0617, 0.5209, 0.8407], ["Sc", 0.4414, 0.7127, 0.3393], ["O", 0.3686, 0.659, 0.9003], ["O", 0.7344, 0.0921, 0.8738], ["O", 0.3849, 0.8067, 0.7366], ["Sc", 0.0907, 0.1543, 0.1013], ["Sc", 0.4646, 0.3441, 0.7042], ["O", 0.319, 0.9966, 0.5769], ["Sc", 0.2024, 0.2875, 0.7743], ["O", 0.1059, 0.401, 0.277], ["O", 0.4449, 0.5307, 0.3351], ["Sc", 0.2748, 0.8252, 0.8761], ["O", 0.262, 0.8123, 0.0435], ["O", 0.2596, 0.151, 0.1417], ["O", 0.4387, 0.1844, 0.4733], ["O", 0.1171, 0.8739, 0.8115], ["Si", 0.5715, 0.1715, 0.4395], ["Si", 0.2752, 0.7073, 0.1324], ["O", 0.9545, 0.5414, 0.7419], ["O", 0.6992, 0.1807, 0.123], ["O", 0.7348, 0.007, 0.6605], ["O", 0.3286, 0.349, 0.2442], ["O", 0.7812, 0.6419, 0.5956], ["Si", 0.9317, 0.7121, 0.2073], ["Sc", 0.7239, 0.7162, 0.4123], ["O", 0.2202, 0.2344, 0.3939], ["O", 0.1612, 0.1494, 0.6832], ["O", 0.487, 0.2926, 0.11], ["O", 0.2616, 0.4517, 0.4353], ["O", 0.9896, 0.024, 0.0328], ["Si", 0.8803, 0.4665, 0.4679], ["O", 0.906, 0.6109, 0.1141], ["Sc", 0.7721, 0.5218, 0.2043], ["Sc", 0.6229, 0.9677, 0.9698], ["O", 0.1299, 0.3337, 0.0571], ["Sc", 0.3498, 0.1556, 0.2947], ["O", 0.5667, 0.9002, 0.8301], ["Sc", 0.8229, 0.1311, 0.0247], ["O", 0.6242, 0.0467, 0.4593], ["O", 0.0042, 0.4721, 0.9595], ["O", 0.4934, 0.0765, 0.9838], ["O", 0.0838, 0.6631, 0.8671], ["Si", 0.8007, 0.0888, 0.7524], ["O", 0.1792, 0.846, 0.4658], ["O", 0.7855, 0.528, 0.3801], ["Si", 0.2299, 0.3597, 0.3373], ["O", 0.0516, 0.3667, 0.8056], ["O", 0.9283, 0.8272, 0.9146], ["O", 0.6399, 0.3803, 0.6939], ["O", 0.3377, 0.6404, 0.4911], ["Si", 0.7289, 0.31, 0.6184], ["O", 0.81, 0.7156, 0.2667], ["O", 0.364, 0.4653, 0.0258], ["Sc", 0.1706, 0.6982, 0.4003], ["O", 0.5861, 0.7599, 0.2626], ["O", 0.7882, 0.9482, 0.0469], ["Sc", 0.4615, 0.7444, 0.591], ["O", 0.0377, 0.6636, 0.2921], ["O", 0.5546, 0.1909, 0.2978], ["O", 0.3328, 0.2341, 0.9002], ["Si", 0.5586, 0.7103, 0.134], ["O", 0.3063, 0.3091, 0.6444], ["O", 0.9681, 0.8287, 0.1434], ["Si", 0.2937, 0.925, 0.4568], ["O", 0.3164, 0.0037, 0.8501]]}, "run_times": ["r²SCAN and HSE06 on the channel's crystal in our DFT code (4 atoms): 11 s on 16 vCPUs (Intel Xeon).", "melt, quench and vibrations of the glass with PET-MAD, 6 runs (110 atoms): 1,724 to 2,504 s each on 4 vCPUs (AMD EPYC).", "r²SCAN relaxation of the glass in our DFT code, 6 runs (110 atoms): 144 to 370 s each on 16 vCPUs (AMD EPYC, Intel Xeon).", "levels of the glass in our DFT code, once with HSE06 and twice with dielectric-dependent PBE0, 6 runs (110 atoms): 204 to 1,012 s each on 16 vCPUs (AMD EPYC).", "melt and quench of the insulator on the channel with PET-MAD, 10 runs (298 atoms): 1,475 to 3,353 s each on 16 vCPUs (AMD EPYC).", "r²SCAN relaxation of the stack in our DFT code, 10 runs (388 atoms): 315 to 712 s each on 16 vCPUs (AMD EPYC, Intel Xeon)."]}